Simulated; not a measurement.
{"formula": "Pt4Cu5Ag", "space_group": "Pmmm", "property": "electric field gradients and quadrupole couplings", "method": {"name": "r²SCAN", "program": "dft", "known_error": "These runs use's own PAW data, which differ from the ground state's."}, "notes": ["The gradients are for atoms at rest. Vzz is the tensor's principal value of largest size. A coupling is the size of eQVzz/h, for the isotope's tabulated quadrupole moment Q (Stone, IAEA, INDC(NDS)-0833, 2021). A site's number counts its element's sites in the structure's order.", "Spin–orbit coupling is left out, which can move the gradients at and beside Pt. In our tests it moved some heavy elements' by next to nothing, and Bi's in Bi₂Se₃ by over half."], "caution": "Some of these results are doubtful; see the notes after them.", "structure": {"cell": {"a": 2.76, "b": 3.565, "c": 13.876}, "sites": [["Pt", "2q", 0, 0, 0.0985], ["Pt", "2q", 0, 0, 0.2971], ["Cu", "1f", 0.5, 0.5, 0], ["Cu", "2t", 0.5, 0.5, 0.1973], ["Cu", "2t", 0.5, 0.5, 0.3917], ["Ag", "1c", 0, 0, 0.5]], "relaxed_in": "r²SCAN", "starting_structure": "a calculated one from the Alexandria database"}, "values": {"sites": {"Pt1": {"Vzz_1e21_V_per_m2": 2.0, "asymmetry": 0.77, "Vzz_axis": "along b"}, "Pt2": {"Vzz_1e21_V_per_m2": -5.7, "asymmetry": 0.58, "Vzz_axis": "along a (towards a neighbouring Pt)"}, "Cu1": {"Vzz_1e21_V_per_m2": -0.56, "asymmetry": 0.23, "isotope": "63Cu", "quadrupole_coupling_size_MHz": 3.0, "highest_NQR_line_MHz": 1.51}, "Cu2": {"Vzz_1e21_V_per_m2": -0.52, "asymmetry": 0.06, "isotope": "63Cu", "quadrupole_coupling_size_MHz": 2.75, "highest_NQR_line_MHz": 1.37}, "Cu3": {"Vzz_1e21_V_per_m2": -1.2, "asymmetry": 0.53, "isotope": "63Cu", "quadrupole_coupling_size_MHz": 6.37, "highest_NQR_line_MHz": 3.33}, "Ag": {"Vzz_1e21_V_per_m2": -6.05, "asymmetry": 0.28}}}, "ground_state": {"method": "r²SCAN", "program": "dft", "energy_above_hull_meV_per_atom": 44, "magnetic_order": "none"}, "notes_on_the_results": {"notes": ["By Löwdin's projections in the DFT code, Pt1's d orbitals hold 9.17 electrons, and dxy + dx²−y² − (dxz + dyz)/2 − dz² is −0.18, with z along the axis of Vzz; Pt2's d orbitals hold 9.21 electrons, and dxy + dx²−y² − (dxz + dyz)/2 − dz² is +0.08, with z along the axis of Vzz. These counts move charge from anions to cations, so they compare only between sites with like neighbours, and to about 0.03 electron. A positive imbalance makes Vzz more positive, but uneven p orbitals, which aren't counted, often outweigh it.", "The gradient at Pt1 and Pt2 is what is left of large parts that cancel.", "At Cu1, Cu2, Cu3 and Ag, a coarser mesh of k-points may change the gradient by up to a quarter, or by 0.04 × 10²¹ V/m² where it is small.", "We haven't compared a gradient at Pt1 and Pt2 with measurement, so the known error doesn't cover it."]}, "run_times": {"this_property": ["r²SCAN single point with electric field gradients (10 atoms, 2,856 k-points): 60 s on 16 vCPUs (Intel Xeon).", "r²SCAN single point with electric field gradients on a coarser k-mesh as a check (10 atoms, 1,326 k-points): 95 s on 4 vCPUs (Intel Xeon).", "r²SCAN single point (10 atoms, 630 k-points): 67 s on 4 vCPUs (AMD EPYC).", "Together these used 27 vCPU-minutes."]}}